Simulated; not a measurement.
{"formula": "Hf5Mn4Ir", "space_group": "P4/mmm", "property": "electric field gradients and quadrupole couplings", "method": {"name": "r²SCAN", "program": "dft", "known_error": "These runs use the DFT code's usual PAW data, as the ground state did."}, "notes": ["The gradients are for atoms at rest. Vzz is the tensor's principal value of largest size. A coupling is the size of eQVzz/h, for the isotope's tabulated quadrupole moment Q (Stone, IAEA, INDC(NDS)-0833, 2021). A site's number counts its element's sites in the structure's order.", "Spin–orbit coupling is left out, which can move the gradients at and beside Hf and Ir. In our tests it moved some heavy elements' by next to nothing, and Bi's in Bi₂Se₃ by over half.", "The gradients are those of the magnetic state, whose order, uneven filling of the orbitals or slight distortion can give a site a gradient or an asymmetry that the structure's symmetry forbids. Where it makes a site's atoms differ, the largest is given. An NQR line leaves out the hyperfine field of that order, which would split it.", "The remaining notes are on the crystal's structure and ground state.", "r²SCAN can give a metal moments that are too large, or that the real one lacks, and can choose the wrong order.", "r²SCAN's large moments on Mn made several metals' volumes over 5% too large in our tests."], "structure": {"cell": {"a": 3.195, "c": 16.252}, "sites": [["Hf", "1a", 0, 0, 0], ["Hf", "2g", 0, 0, 0.2095], ["Hf", "2g", 0, 0, 0.3964], ["Mn", "2h", 0.5, 0.5, 0.1025], ["Mn", "2h", 0.5, 0.5, 0.3028], ["Ir", "1d", 0.5, 0.5, 0.5]], "relaxed_in": "r²SCAN", "starting_structure": "a calculated one from the Alexandria database"}, "values": {"sites": {"Hf1": {"Vzz_1e21_V_per_m2": 3.44, "asymmetry": 0.0, "isotope": "177Hf", "quadrupole_coupling_size_MHz": 280, "highest_NQR_line_MHz": 60.1}, "Hf2": {"Vzz_1e21_V_per_m2": 1.17, "asymmetry": 0.0, "isotope": "177Hf", "quadrupole_coupling_size_MHz": 95.0, "highest_NQR_line_MHz": 20.4}, "Hf3": {"Vzz_1e21_V_per_m2": 0.79, "asymmetry": 0.0, "isotope": "177Hf", "quadrupole_coupling_size_MHz": 64.5, "highest_NQR_line_MHz": 13.8}, "Mn1": {"Vzz_1e21_V_per_m2": -0.93, "asymmetry": 0.0, "isotope": "55Mn", "quadrupole_coupling_size_MHz": 7.44, "highest_NQR_line_MHz": 2.23}, "Mn2": {"Vzz_1e21_V_per_m2": 2.61, "asymmetry": 0.0, "isotope": "55Mn", "quadrupole_coupling_size_MHz": 20.8, "highest_NQR_line_MHz": 6.24}, "Ir": {"Vzz_1e21_V_per_m2": -17.8, "asymmetry": 0.0, "Vzz_axis": "along c", "isotope": "191Ir", "quadrupole_coupling_size_MHz": 352, "highest_NQR_line_MHz": 176}}}, "ground_state": {"method": "r²SCAN", "program": "dft", "energy_above_hull_meV_per_atom": 120, "magnetic_order": "antiferromagnetic"}, "notes_on_the_results": {"notes": ["By Löwdin's projections in the DFT code, Ir's d orbitals hold 7.99 electrons, and dxy + dx²−y² − (dxz + dyz)/2 − dz² is +0.05, with z along the axis of Vzz. These counts move charge from anions to cations, so they compare only between sites with like neighbours, and to about 0.03 electron. A positive imbalance makes Vzz more positive, but uneven p orbitals, which aren't counted, often outweigh it.", "The gradient at Ir is less sure than the known error says.", "At Hf1, Hf2, Hf3, Mn1 and Mn2, a coarser mesh of k-points may change the gradient by up to a quarter, or by 0.04 × 10²¹ V/m² where it is small."]}, "run_times": {"this_property": ["r²SCAN single point with electric field gradients (10 atoms, 2,400 k-points, spin-polarised): 5.6 min on 16 vCPUs (Intel Xeon).", "r²SCAN single point with electric field gradients on a coarser k-mesh as a check (10 atoms, 1,176 k-points, spin-polarised): 2.6 min on 16 vCPUs (Intel Xeon).", "r²SCAN single point (10 atoms, 512 k-points, spin-polarised): 2.9 min on 4 vCPUs (AMD EPYC).", "Together these used 2.4 vCPU-hours."]}}